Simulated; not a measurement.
{"formula": "BaZrO3", "space_group": "Pm-3m", "property": "the optical frequencies, with the atoms that move in each", "method": {"name": "lattice dynamics at Γ, starting from the crystal as relaxed in PBE0", "program": "our DFT code", "run_in": "PBE0", "as_run": ["Our DFT code calculated the vibrations at Γ by perturbation theory in PBE0, for the relaxed crystal."], "in_general": "The harmonic frequencies at the zone centre of the primitive cell are calculated in the ground state's own method and magnetic order, for a metal or an insulator. They leave out the longitudinal shift, anharmonicity and the rest of the zone, so they can't show that a crystal is stable. Against 15 or more crystals' measurements, r²SCAN's and HSE06's highest frequency was typically 2 or 3% off, more if soft. Our DFT code gives the force constants, or VASP the forces on displaced atoms, from which our own scripts take them. The scripts impose the crystal's symmetry and the acoustic sum rule, and find the modes."}, "notes": ["Our DFT code calculated the vibrations at Γ by perturbation theory in PBE0, for the relaxed crystal."], "values": {"lowest_optical_vibration_at_Γ_in_cm⁻¹": 101, "highest_vibration_at_Γ_without_the_longitudinal_shift_in_cm⁻¹": 498}, "structure": {"cell": {"a": 4.192}, "sites": [["Ba", "1a", 0, 0, 0], ["Zr", "1b", 0.5, 0.5, 0.5], ["O", "3c", 0, 0.5, 0.5]], "relaxed_in": "PBE0", "starting_structure": "a measured one from the Crystallography Open Database"}, "notes_on_the_results": {"notes": ["Optical vibrations at Γ in cm⁻¹, each with the element that has the largest share of its kinetic energy: 101 (×3, 45% Ba), 204 (×3, 53% Zr), 204 (×3, 100% O), 498 (×3, 99% O). In a polar crystal these are the transverse frequencies.", "Each element's frequency in cm⁻¹, if one of its atoms moved in every primitive cell, all in step, with the other atoms held, as a root mean square over sites and directions: Ba 84, Zr 160 and O 321. The root mean square of all the frequencies at Γ, with the three acoustic ones as zero, is 261 cm⁻¹."]}, "run_times": {"this_calculation": ["Our DFT code, PBE0 DFPT Γ-point phonons with their ground state (5 atoms, 128 k-points): 75 s on 16 vCPUs (Intel Xeon)."]}}